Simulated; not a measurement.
{"formula": "Na3Y3PaSe8", "space_group": "R-3m", "property": "Bader charges", "method": {"name": "r²SCAN+rVV10, with Bader's analysis of the density", "program": "our DFT code", "known_error": "In our tests on over 100 crystals, our DFT code's and VASP's mean charges of an element differed by 0.01 e in the median, and by about 0.3 e at most, in perchlorates, where our DFT code's match a calculation with all the electrons."}, "notes": ["Sites are numbered by element in the order of the structure's list, and are given only where an element's atoms differ by 0.05 e or more.", "A Bader charge is not an oxidation state: in a salt it's usually smaller, and in an alloy it also counts how the atoms share the space.", "Our own script averages the atoms' charges, and gives any maximum of the density on a bond between two like atoms of a non-metal or metalloid to those atoms.", "The values leave out spin–orbit coupling.", "The remaining notes are on the crystal's structure and ground state.", "Few compounds of Pa have been made, so a missing competing phase is likelier than usual.", "A partly filled 5f shell has several states in r²SCAN, and a calculation can end in one that is up to 0.1 eV per atom above the lowest, with another gap and another ranking of the magnetic orders.", "r²SCAN puts the filled 5f levels of protactinium too high and the empty ones too low, so the real gap may be much wider than r²SCAN's.", "With spin–orbit coupling a gap in r²SCAN+rVV10 is usually too narrow, so it needn't be nearer the real one than the gap without.", "r²SCAN+rVV10 can choose the wrong magnetic order, or give one to a crystal that really has none."], "caution": "The crystal's structure or ground state is in some doubt; see the notes after the results.", "values": {"mean_charges_e": {"Na": 0.86, "Y": 1.97, "Pa": 2.09, "Se": -1.32}, "charges_of_unlike_sites_e": {"Se1": -1.42, "Se2": -1.29}, "mean_basin_volumes_Å3": {"Na": 9.6, "Y": 15.2, "Pa": 21.0, "Se": 38.5}}, "structure": {"cell": {"a": 8.258, "c": 20.563}, "sites": [["Na", "9d", 0.5, 0, 0.5], ["Y", "9e", 0.5, 0, 0], ["Pa", "3a", 0, 0, 0], ["Se", "6c", 0, 0, 0.2556], ["Se", "18h", 0.1669, 0.8331, 0.0773]], "relaxed_in": "r²SCAN+rVV10", "starting_structure": "a calculated one from the Alexandria database"}, "ground_state": {"method": "r²SCAN+rVV10", "program": "our DFT code", "energy_above_hull_meV_per_atom": 23, "magnetic_order": "antiferromagnetic", "kind_of_order_is_decided_in_this_method": false}, "notes_on_the_results": {"notes": ["The remaining notes are on the crystal's structure and ground state.", "The ground state's moments on protactinium are the spins alone, without the orbital moments that spin–orbit coupling brings. The real moments on protactinium, and their order, may be quite different, or they may vanish.", "The magnetic order is undecided, since the lowest states are too close to rank with confidence. The spins lie 8.3 Å or more apart and hardly couple, so they would be paramagnetic at all but the lowest temperatures.", "The gap depends on the order: in r²SCAN+rVV10 and on the same k-points, another state, with a net moment of 1.0 μB per formula unit, has a gap that is 0.05 eV narrower.", "The ground state's band edges weren't searched for again with spin–orbit coupling, so its gap with that may be too wide."]}, "run_times": {"this_property": ["Our DFT code, r²SCAN+rVV10 single point with Bader charges (30 atoms, 64 k-points, spin-polarised): 2.2 min on 16 vCPUs (Intel Xeon)."]}}